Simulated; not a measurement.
{"material": "amorphous SiO₂/largely crystalline HfO₂ with an oxide layer of 75% Sm and 25% Zr", "family": "dipole layers between amorphous silica and largely crystalline hafnia", "design": {"dopant": "Zr", "codopant": "Sm", "share": 75}, "added_cations_1e14_per_cm2": {"Sm": 5.44, "Zr": 1.81}, "method": "Learned potentials made this structure. NEP89 quenched the two films, and PET-MAD relaxed them, and then, with every mass set to 25 u, melted the middle of the stack at 5000 K, held it at 3200 K for 4.5 ps, cooled it to 1400 K in 9 ps and then to 100 K, and relaxed it. r²SCAN in our DFT code at 500 eV (PAW, Γ point, dipole correction) then relaxed it for up to 12 steps, towards 0.12 eV/Å. Atoms tagged 0 stayed where the potentials put them, and those tagged 2 moved as one body. The undoped stacks' and crystalline oxides' values were calculated beforehand in our DFT code, with the same PAW files. A threshold shift is the vacuum step of a blank, which is the same stack with a layer of HfO₂, less this stack's. The learned potential is poor for open 4f shells, so it melted Y in place of Sm, and only the DFT relaxation tells the two apart. There Sm is trivalent, with its 4f electrons held in the core, so their levels are left out of the gap.", "check_against_measurements": "This method missed its check: for six elements, differences between mean shifts were 0.32 V off, where 0.25 was allowed and predicting no change gives 0.44. That supports a large change's direction, and not its size. The other quantities are unchecked. No measured shift was compared for Sm. No measured shift was compared for Zr.", "limits": "There is no silicon channel, gate metal or fixed charge, and the layer was put at the interface by hand. The potentials have no explicit long-range electrostatics. PET-MAD's energies favour large dipoles more than r²SCAN's do, so it probably exaggerates differences between layers. The slab's free faces can set its gap. The melt's height is fixed by an assumed volume for each oxide, which the added thickness mostly repeats.", "note": "This is one small glass. Its step scatters from glass to glass by 0.6 to 1.2 V, depending on the layer, so only the mean of many is a prediction. A state's shares are as our DFT code divides it among the atoms, and another division would give other shares.", "caution": "Some of these results are doubtful; see the notes after them.", "zero_of_the_shifts": "The blank only adds HfO₂ to HfO₂, which should shift nothing, yet its vacuum step lies 0.26 ± 0.05 V from that of the stack with no layer, for an unknown cause. So the zero of these shifts is unsure by about that much, and those from the blank were mostly more negative than the measured ones.", "threshold_shift_of_all_cells_V": {"mean": -0.406, "standard_error": 0.067, "cells": 128, "mean_from_the_stack_with_no_layer": -0.142}, "r2SCAN": {"vacuum_step_hafnia_less_silica_eV": -0.949, "slab_gap_eV": 4.489, "highest_filled_state_shares": {"Si": 0.0, "O": 0.95, "Hf": 0.05, "Sm": 0.0, "Zr": 0.0}, "lowest_empty_state_shares": {"Si": 0.01, "O": 0.39, "Hf": 0.48, "Sm": 0.02, "Zr": 0.1}, "threshold_shift_V": -1.133, "largest_force_left_eV_per_angstrom": 0.739, "dopants": {"Sm": {"effective_coordination_number": 5.87, "oxygen_bond_angstrom": 2.355, "share_of_its_oxygens_on_Si": 0.68, "share_of_its_oxygens_on_Hf": 0.39}, "Zr": {"effective_coordination_number": 5.05, "oxygen_bond_angstrom": 2.079, "share_of_its_oxygens_on_Si": 0.6, "share_of_its_oxygens_on_Hf": 0.4}}, "Si_O_Si_bridges": 39, "oxygens_on_one_Si": 19, "O_O_bonds": 0}, "structure_from_the_learned_potentials": {"cell_angstrom": [10.5, 10.5, 29.0], "elements": "Si Si Si O O Si O Si O O O O O Si O Si O Si O O O Si O O Si O O O O O Si Si Si O Si Si O Si O O O O Si O Si O O O O O Si Si O O O Si Si O O O Si O O Si O O O O O O O O Hf O O O Hf O O O O O O O O O O O Hf Hf O O O O Hf O Hf Hf Hf Hf Hf O O O O Hf O Hf O Hf Hf O O O O Hf O O Hf O Hf Hf Hf O O Hf Hf O Hf Hf O O O O Hf O O O O O O O O O O O O O O Sm O Sm Sm Sm O O Sm Sm O O O Zr O O Zr", "tags": "100000100111101010100010000011111100110000011010001111111110111101101000122212212212222111111221112121211212122211211122211221112212212111221221111111111111111111111", "positions_angstrom": [[5.045, 4.146, 13.364], [4.351, 6.326, 8.792], [2.448, 8.462, 7.943], [2.838, 4.144, 6.103], [7.627, 9.33, 5.245], [5.653, 1.527, 7.692], [4.908, 0.937, 9.033], [7.677, 0.293, 5.94], [6.146, 0.677, 6.373], [7.509, 4.731, 16.084], [7.437, 8.569, 11.723], [3.938, 6.315, 10.34], [6.245, 3.108, 13.757], [7.079, 5.138, 6.045], [0.774, 7.191, 15.175], [1.261, 4.443, 6.353], [2.419, 4.214, 10.244], [0.442, 7.311, 6.294], [9.746, 8.223, 10.332], [1.574, 8.473, 6.56], [0.241, 3.421, 5.552], [9.214, 2.897, 5.868], [9.15, 2.986, 14.566], [8.537, 1.519, 5.209], [8.112, 7.9, 5.875], [5.745, 7.101, 8.634], [7.882, 7.853, 7.496], [10.353, 6.924, 7.744], [10.482, 3.338, 10.251], [8.964, 6.612, 12.349], [0.195, 7.323, 9.286], [9.308, 2.457, 10.949], [8.466, 7.481, 11.12], [0.467, 5.937, 10.062], [7.291, 6.694, 8.485], [4.309, 4.074, 6.782], [6.975, 10.449, 13.596], [0.89, 6.136, 16.332], [3.362, 9.729, 8.291], [4.557, 2.524, 7.094], [8.149, 4.062, 5.484], [8.451, 0.153, 7.357], [8.473, 1.536, 8.226], [8.152, 3.4, 11.468], [3.56, 0.195, 9.615], [7.405, 5.312, 7.637], [1.408, 8.389, 9.211], [3.285, 7.091, 7.857], [7.002, 2.208, 8.296], [9.685, 7.836, 5.441], [7.71, 9.007, 13.285], [10.459, 3.933, 14.767], [7.924, 6.53, 9.936], [2.409, 5.772, 12.439], [9.817, 1.46, 12.165], [3.026, 3.928, 15.69], [3.091, 9.743, 12.452], [9.024, 1.307, 9.75], [2.274, 5.277, 16.317], [4.376, 4.826, 8.216], [3.29, 5.136, 11.285], [1.395, 3.251, 14.932], [2.098, 0.813, 9.916], [0.968, 4.414, 9.598], [0.984, 4.418, 7.972], [1.833, 8.72, 12.12], [3.947, 9.98, 11.058], [9.368, 2.627, 7.466], [10.276, 4.94, 13.557], [7.318, 6.586, 5.311], [1.026, 5.926, 5.715], [5.529, 4.662, 5.856], [3.851, 0.972, 17.774], [3.997, 6.368, 21.969], [6.485, 1.122, 23.728], [3.998, 9.868, 21.97], [6.627, 2.678, 19.604], [6.527, 6.368, 21.771], [1.28, 6.364, 21.792], [2.41, 4.261, 19.223], [6.484, 4.62, 23.725], [3.685, 1.114, 23.788], [5.44, 1.077, 20.199], [8.924, 8.116, 23.791], [1.239, 4.615, 23.748], [6.484, 8.125, 23.721], [9.254, 2.861, 21.976], [5.107, 2.785, 18.212], [6.728, 9.912, 19.632], [4.366, 8.163, 18.272], [8.001, 8.123, 20.002], [0.082, 4.701, 20.1], [7.013, 8.115, 14.468], [6.526, 9.875, 21.767], [2.536, 6.365, 23.371], [7.651, 2.691, 17.696], [1.419, 6.185, 19.667], [8.738, 4.405, 17.664], [10.372, 1.113, 22.271], [8.957, 0.905, 17.527], [7.777, 9.866, 23.356], [0.3, 8.044, 20.067], [1.281, 9.866, 21.79], [2.348, 1.343, 19.141], [2.158, 0.516, 12.945], [2.536, 2.864, 23.371], [2.972, 2.561, 16.605], [10.369, 4.613, 22.274], [7.983, 9.54, 17.868], [7.777, 6.366, 23.358], [2.536, 9.865, 23.372], [9.254, 9.864, 21.974], [8.369, 6.457, 18.056], [2.897, 9.132, 19.143], [6.529, 2.864, 21.768], [0.957, 2.833, 19.568], [4.9, 8.187, 16.259], [7.921, 1.047, 19.464], [7.777, 2.862, 23.357], [3.684, 8.115, 23.788], [5.116, 4.618, 22.252], [4.21, 4.732, 18.417], [6.907, 6.342, 19.669], [1.281, 2.86, 21.789], [4.0, 2.867, 21.972], [9.344, 8.179, 18.516], [1.291, 10.074, 19.648], [10.148, 2.758, 18.02], [5.114, 8.119, 22.25], [5.117, 1.118, 22.251], [5.453, 8.073, 20.028], [1.24, 8.117, 23.748], [8.923, 4.612, 23.789], [3.192, 6.544, 18.804], [10.37, 8.116, 22.273], [5.641, 6.33, 18.067], [5.304, 10.022, 18.184], [10.443, 9.94, 18.17], [1.241, 1.117, 23.748], [8.927, 1.112, 23.79], [10.261, 0.709, 15.651], [9.254, 6.365, 21.979], [3.683, 4.617, 23.786], [9.288, 9.438, 13.43], [5.826, 5.55, 13.717], [7.73, 0.944, 15.879], [5.334, 4.665, 20.105], [4.575, 4.567, 16.359], [4.983, 0.953, 15.85], [1.89, 1.011, 15.149], [4.528, 4.208, 11.83], [0.727, 6.905, 13.015], [6.232, 2.76, 15.998], [6.084, 6.374, 15.732], [7.797, 4.474, 19.522], [2.749, 10.335, 16.668], [8.025, 4.616, 13.178], [0.639, 10.415, 11.184], [10.25, 4.892, 16.163], [0.542, 6.71, 17.835], [3.708, 3.758, 14.218], [5.47, 9.73, 15.034], [4.109, 9.395, 13.662], [0.061, 1.144, 20.25], [8.894, 0.907, 14.213]]}, "structure_after_r2SCAN": {"cell_angstrom": [10.5, 10.5, 29.0], "elements": "Si Si Si O O Si O Si O O O O O Si O Si O Si O O O Si O O Si O O O O O Si Si Si O Si Si O Si O O O O Si O Si O O O O O Si Si O O O Si Si O O O Si O O Si O O O O O O O O Hf O O O Hf O O O O O O O O O O O Hf Hf O O O O Hf O Hf Hf Hf Hf Hf O O O O Hf O Hf O Hf Hf O O O O Hf O O Hf O Hf Hf Hf O O Hf Hf O Hf Hf O O O O Hf O O O O O O O O O O O O O O Sm O Sm Sm Sm O O Sm Sm O O O Zr O O Zr", "tags": "100000100111101010100010000011111100110000011010001111111110111101101000122212212212222111111221112121211212122211211122211221112212212111221221111111111111111111111", "positions_angstrom": [[5.241, 3.927, 13.119], [4.351, 6.326, 8.792], [2.448, 8.462, 7.943], [2.838, 4.144, 6.103], [7.627, 9.33, 5.245], [5.653, 1.527, 7.692], [4.944, 0.919, 9.013], [7.677, 0.293, 5.94], [6.146, 0.677, 6.373], [7.77, 4.751, 15.747], [7.457, 8.54, 11.574], [3.988, 6.272, 10.346], [6.502, 2.95, 13.446], [7.079, 5.138, 6.045], [0.953, 7.281, 14.918], [1.261, 4.443, 6.353], [2.491, 4.158, 10.193], [0.442, 7.311, 6.294], [9.787, 8.171, 10.301], [1.574, 8.473, 6.56], [0.241, 3.421, 5.552], [9.214, 2.897, 5.868], [9.422, 2.913, 14.523], [8.537, 1.519, 5.209], [8.112, 7.9, 5.875], [5.745, 7.101, 8.634], [7.882, 7.853, 7.496], [10.353, 6.924, 7.744], [10.585, 3.273, 10.194], [9.05, 6.616, 12.315], [0.235, 7.285, 9.271], [9.337, 2.483, 10.855], [8.507, 7.433, 11.074], [0.569, 5.919, 10.073], [7.291, 6.694, 8.485], [4.309, 4.074, 6.782], [7.105, 10.511, 13.397], [1.153, 6.155, 16.0], [3.362, 9.729, 8.291], [4.557, 2.524, 7.094], [8.149, 4.062, 5.484], [8.451, 0.153, 7.357], [8.473, 1.536, 8.226], [8.2, 3.496, 11.226], [3.598, 0.214, 9.596], [7.405, 5.312, 7.637], [1.423, 8.374, 9.212], [3.285, 7.091, 7.857], [7.002, 2.208, 8.296], [9.685, 7.836, 5.441], [7.81, 9.079, 13.08], [10.784, 3.809, 14.539], [7.971, 6.473, 9.904], [2.693, 5.588, 12.483], [9.827, 1.549, 12.114], [3.247, 3.842, 15.492], [3.178, 9.828, 12.417], [9.061, 1.277, 9.721], [2.497, 5.285, 15.784], [4.376, 4.826, 8.216], [3.44, 4.996, 11.225], [1.689, 3.074, 14.785], [2.144, 0.838, 9.866], [1.039, 4.38, 9.581], [0.984, 4.418, 7.972], [2.042, 8.71, 12.024], [4.052, 10.076, 11.048], [9.368, 2.627, 7.466], [10.595, 4.727, 13.262], [7.318, 6.586, 5.311], [1.026, 5.926, 5.715], [5.529, 4.662, 5.856], [4.363, 1.143, 17.908], [4.323, 6.431, 21.602], [6.811, 1.185, 23.361], [4.324, 9.931, 21.603], [7.044, 2.753, 19.303], [6.853, 6.432, 21.404], [1.606, 6.427, 21.425], [2.834, 4.388, 19.134], [6.81, 4.682, 23.358], [4.011, 1.177, 23.422], [5.661, 1.148, 19.755], [9.25, 8.179, 23.424], [1.565, 4.678, 23.381], [6.81, 8.188, 23.354], [9.58, 2.924, 21.61], [5.523, 2.906, 17.929], [7.073, 9.882, 19.288], [4.477, 8.245, 18.04], [8.275, 8.149, 19.66], [0.436, 4.793, 19.731], [7.175, 8.193, 14.289], [6.852, 9.938, 21.4], [2.862, 6.428, 23.004], [8.03, 2.711, 17.392], [1.816, 6.362, 19.322], [9.073, 4.439, 17.332], [10.698, 1.176, 21.904], [9.298, 0.926, 17.301], [8.103, 9.929, 22.989], [0.49, 8.056, 19.737], [1.607, 9.929, 21.424], [2.831, 1.438, 19.184], [2.143, 0.518, 12.886], [2.862, 2.927, 23.004], [3.176, 2.647, 16.663], [10.695, 4.676, 21.907], [8.315, 9.583, 17.59], [8.103, 6.429, 22.991], [2.862, 9.928, 23.005], [9.58, 9.927, 21.608], [8.643, 6.484, 17.705], [3.036, 8.594, 19.376], [6.855, 2.927, 21.402], [1.333, 2.938, 19.266], [4.973, 8.282, 15.984], [8.228, 1.078, 19.216], [8.103, 2.925, 22.99], [4.01, 8.178, 23.421], [5.442, 4.681, 21.885], [4.514, 4.803, 18.136], [7.207, 6.388, 19.316], [1.607, 2.922, 21.422], [4.326, 2.93, 21.606], [9.667, 8.181, 18.193], [1.745, 10.127, 19.203], [10.513, 2.81, 17.704], [5.44, 8.182, 21.883], [5.443, 1.181, 21.884], [5.721, 8.139, 19.698], [1.566, 8.18, 23.382], [9.249, 4.675, 23.422], [3.39, 6.52, 18.035], [10.696, 8.179, 21.906], [5.882, 6.438, 17.785], [5.648, 10.008, 17.854], [10.77, 9.951, 17.862], [1.567, 1.18, 23.381], [9.253, 1.175, 23.423], [10.525, 0.638, 15.466], [9.58, 6.428, 21.612], [4.009, 4.68, 23.419], [9.41, 9.464, 13.133], [5.919, 5.38, 13.466], [7.89, 0.84, 15.692], [5.695, 4.75, 19.777], [4.771, 4.571, 16.098], [4.914, 0.972, 15.763], [2.348, 0.802, 15.232], [4.656, 3.981, 11.615], [0.937, 6.834, 12.753], [6.458, 2.754, 15.725], [6.205, 6.413, 15.45], [8.141, 4.52, 19.19], [2.915, 10.222, 17.314], [8.224, 4.583, 13.107], [0.627, 10.39, 11.117], [10.543, 4.893, 15.836], [0.812, 6.711, 17.503], [4.035, 3.413, 14.109], [5.724, 9.832, 14.958], [4.15, 9.643, 13.712], [0.438, 1.178, 19.845], [9.129, 0.871, 14.072]]}, "notes_on_the_results": {"known_limit": "Where our DFT code holds a lanthanide's 4f shell in the core, it uses pslibrary's PAW files with an added f projector. That projector was set by agreement with VASP, so a repeat in VASP isn't wholly independent. "}, "run_times": ["melt and quench of 2 cells with the learned potential PET-MAD, 64 runs (165 atoms): 2,221 to 6,675 s each on 4 vCPUs (AMD EPYC, Intel Xeon).", "r²SCAN relaxation in our DFT code, 128 runs (165 atoms): 161 to 1,222 s each on 16 vCPUs (AMD EPYC, Intel Xeon).", "HSE06 single point in our DFT code, 4 runs (165 atoms): 526 to 1,057 s each on 16 vCPUs (AMD EPYC, Intel Xeon)."]}